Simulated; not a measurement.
{"material": "amorphous SiO₂/largely crystalline HfO₂ with an oxide layer of 75% Zr and 25% Pr", "family": "dipole layers between amorphous silica and largely crystalline hafnia", "design": {"dopant": "Pr", "codopant": "Zr", "share": 75}, "added_cations_1e14_per_cm2": {"Pr": 1.81, "Zr": 5.44}, "method": "Learned potentials made this structure. NEP89 quenched the two films, and PET-MAD relaxed them, and then, with every mass set to 25 u, melted the middle of the stack at 5000 K, held it at 3200 K for 4.5 ps, cooled it to 1400 K in 9 ps and then to 100 K, and relaxed it. r²SCAN in our DFT code at 500 eV (PAW, Γ point, dipole correction) then relaxed it for up to 12 steps, towards 0.12 eV/Å. Atoms tagged 0 stayed where the potentials put them, and those tagged 2 moved as one body. The undoped stacks' and crystalline oxides' values were calculated beforehand in our DFT code, with the same PAW files. A threshold shift is the vacuum step of a blank, which is the same stack with a layer of HfO₂, less this stack's. The learned potential is poor for open 4f shells, so it melted La in place of Pr, and only the DFT relaxation tells the two apart. There Pr is trivalent, with its 4f electrons held in the core, so their levels are left out of the gap.", "check_against_measurements": "This method missed its check: for six elements, differences between mean shifts were 0.32 V off, where 0.25 was allowed and predicting no change gives 0.44. That supports a large change's direction, and not its size. The other quantities are unchecked. No measured shift was compared for Pr. No measured shift was compared for Zr.", "limits": "There is no silicon channel, gate metal or fixed charge, and the layer was put at the interface by hand. The potentials have no explicit long-range electrostatics. PET-MAD's energies favour large dipoles more than r²SCAN's do, so it probably exaggerates differences between layers. The slab's free faces can set its gap. The melt's height is fixed by an assumed volume for each oxide, which the added thickness mostly repeats.", "note": "This is one small glass. Its step scatters from glass to glass by 0.6 to 1.2 V, depending on the layer, so only the mean of many is a prediction. A state's shares are as our DFT code divides it among the atoms, and another division would give other shares.", "caution": "Some of these results are doubtful; see the notes after them.", "zero_of_the_shifts": "The blank only adds HfO₂ to HfO₂, which should shift nothing, yet its vacuum step lies 0.26 ± 0.05 V from that of the stack with no layer, for an unknown cause. So the zero of these shifts is unsure by about that much, and those from the blank were mostly more negative than the measured ones.", "threshold_shift_of_all_cells_V": {"mean": -0.261, "standard_error": 0.068, "cells": 128, "mean_from_the_stack_with_no_layer": 0.004}, "r2SCAN": {"vacuum_step_hafnia_less_silica_eV": -1.097, "slab_gap_eV": 4.153, "highest_filled_state_shares": {"O": 0.95, "Si": 0.0, "Hf": 0.04, "Zr": 0.0, "Pr": 0.0}, "lowest_empty_state_shares": {"O": 0.33, "Si": 0.01, "Hf": 0.18, "Zr": 0.48, "Pr": 0.01}, "threshold_shift_V": 0.121, "largest_force_left_eV_per_angstrom": 0.324, "dopants": {"Pr": {"effective_coordination_number": 6.36, "oxygen_bond_angstrom": 2.477, "share_of_its_oxygens_on_Si": 0.43, "share_of_its_oxygens_on_Hf": 0.64}, "Zr": {"effective_coordination_number": 5.52, "oxygen_bond_angstrom": 2.104, "share_of_its_oxygens_on_Si": 0.5, "share_of_its_oxygens_on_Hf": 0.5}}, "Si_O_Si_bridges": 40, "oxygens_on_one_Si": 16, "O_O_bonds": 0}, "structure_from_the_learned_potentials": {"cell_angstrom": [10.5, 10.5, 29.0], "elements": "O O O O O O Si O Si Si Si O O O O O Si Si Si O O O O O O Si Si Si O O O Si O O O O Si O O O O Si O O O O Si Si O O Si Si O O Si O O O O O Si Si Si Si O O O Si O O O Si O O Hf O O Hf O Hf O O O Hf O Hf O O O O Hf O Hf Hf Hf Hf O O O O O O Hf O O O Hf O Hf O O O O Hf O O Hf Hf O O O Hf O O Hf O Hf O O O Hf Hf O O O Hf Hf O O O O Hf O O O Zr O Zr O O O O Zr Zr O Pr Zr O O Zr O O Pr O O O O", "tags": "10111001101101000101001001100010000101111001000010001111001111100101010121112212222122111221211121121122211112112222121221122112211122122111222111111111111111111111111", "positions_angstrom": [[8.122, 2.805, 9.486], [5.072, 6.774, 6.345], [6.502, 5.233, 9.385], [7.804, 4.343, 11.445], [1.174, 0.957, 14.503], [7.881, 7.636, 6.007], [1.552, 8.604, 6.35], [4.461, 7.028, 9.738], [3.235, 5.903, 9.558], [4.148, 9.952, 6.182], [5.004, 0.103, 13.028], [0.463, 6.261, 14.525], [2.979, 3.093, 6.252], [7.535, 1.602, 16.21], [3.766, 5.393, 8.074], [9.77, 1.144, 8.439], [4.413, 2.364, 6.483], [5.311, 9.03, 15.216], [8.202, 1.289, 8.843], [3.493, 4.791, 10.714], [1.189, 4.68, 7.834], [5.832, 3.13, 6.175], [2.165, 3.0, 12.16], [2.469, 7.542, 7.214], [9.342, 5.638, 5.286], [3.161, 4.248, 12.217], [5.744, 1.112, 10.363], [9.357, 4.074, 5.733], [6.7, 7.83, 8.199], [0.802, 9.751, 7.214], [1.615, 6.322, 9.552], [0.252, 5.694, 8.695], [4.373, 0.968, 5.635], [9.897, 6.681, 7.694], [2.63, 5.498, 5.751], [6.749, 7.462, 10.865], [3.447, 0.871, 8.636], [8.898, 9.441, 11.659], [0.469, 10.097, 9.969], [4.484, 3.74, 13.044], [9.104, 6.488, 12.1], [7.42, 2.819, 6.455], [1.883, 1.278, 8.453], [6.628, 3.496, 14.525], [0.444, 3.66, 5.645], [4.423, 2.023, 8.072], [1.805, 4.212, 6.377], [0.62, 0.262, 8.453], [5.833, 2.745, 10.474], [3.784, 10.035, 7.775], [9.432, 7.019, 6.154], [6.34, 7.835, 6.621], [5.798, 9.252, 13.64], [9.75, 5.13, 9.804], [6.093, 6.878, 9.499], [2.59, 5.537, 13.027], [8.34, 2.939, 5.047], [7.462, 1.465, 7.388], [6.025, 0.437, 11.816], [4.212, 0.647, 10.063], [5.124, 2.966, 14.312], [9.287, 5.049, 11.336], [2.077, 6.265, 14.363], [3.541, 6.37, 6.8], [8.438, 3.956, 7.131], [7.065, 0.438, 9.624], [2.795, 9.296, 5.477], [7.012, 3.832, 10.106], [5.598, 9.187, 6.057], [1.272, 8.73, 16.412], [0.24, 7.899, 5.611], [10.364, 10.195, 11.527], [7.892, 3.21, 21.935], [10.084, 1.224, 12.087], [2.578, 6.73, 19.806], [9.167, 4.903, 20.3], [7.891, 10.211, 21.935], [4.053, 1.456, 22.432], [1.382, 4.86, 20.095], [1.388, 6.705, 23.527], [7.935, 1.458, 23.892], [10.42, 6.707, 22.133], [10.419, 3.207, 22.135], [7.877, 3.31, 19.783], [2.682, 4.956, 23.903], [1.388, 3.205, 23.528], [6.938, 0.058, 18.653], [2.813, 5.838, 15.797], [8.982, 3.622, 18.101], [7.935, 4.958, 23.89], [6.642, 3.205, 23.522], [3.964, 1.415, 20.164], [9.305, 4.956, 22.419], [2.506, 3.036, 19.744], [7.934, 6.614, 19.821], [7.154, 6.832, 16.354], [0.242, 1.456, 23.948], [1.485, 1.362, 19.613], [9.301, 3.284, 14.482], [5.496, 1.455, 23.953], [6.648, 4.978, 20.055], [8.56, 5.352, 16.034], [1.388, 10.205, 23.528], [0.241, 4.957, 23.949], [2.642, 6.709, 21.946], [3.671, 8.4, 20.395], [10.488, 8.204, 17.861], [1.555, 3.671, 14.883], [5.221, 5.093, 18.631], [10.418, 10.206, 22.136], [3.877, 6.651, 18.193], [1.332, 3.543, 17.831], [5.166, 10.206, 22.14], [6.642, 6.705, 23.521], [2.683, 1.459, 23.904], [5.495, 8.455, 23.953], [2.568, 10.147, 19.786], [9.305, 1.456, 22.42], [0.866, 9.394, 12.506], [2.64, 3.21, 21.944], [7.893, 6.71, 21.935], [0.07, 4.917, 18.624], [2.615, 7.78, 14.397], [2.683, 8.458, 23.901], [4.054, 8.456, 22.43], [8.871, 8.404, 20.275], [8.255, 10.217, 16.46], [5.495, 4.956, 23.953], [7.934, 8.457, 23.889], [1.316, 6.522, 18.038], [8.465, 10.302, 19.732], [2.684, 3.933, 16.416], [0.241, 8.455, 23.95], [5.166, 3.206, 22.14], [1.212, 8.62, 19.482], [6.642, 10.205, 23.522], [9.306, 8.456, 22.419], [8.656, 8.194, 16.635], [8.955, 1.623, 20.303], [9.619, 10.125, 18.076], [5.167, 6.705, 22.138], [4.053, 4.955, 22.431], [2.64, 10.212, 21.945], [3.908, 5.092, 20.288], [6.621, 6.959, 18.376], [2.01, 9.761, 14.066], [3.476, 10.379, 12.798], [7.576, 3.567, 16.518], [5.39, 1.346, 14.005], [4.248, 2.864, 15.665], [7.703, 6.963, 14.207], [10.223, 4.325, 12.403], [7.784, 8.016, 12.429], [9.279, 5.397, 14.14], [3.487, 9.723, 18.032], [5.084, 1.064, 17.76], [0.698, 2.591, 13.456], [6.465, 3.026, 18.363], [3.852, 9.682, 15.448], [3.111, 7.955, 16.697], [9.355, 6.553, 18.416], [6.312, 9.726, 16.244], [8.004, 1.566, 13.564], [3.852, 3.498, 18.196], [8.691, 10.24, 14.573], [5.221, 7.498, 15.71], [6.11, 5.035, 16.754]]}, "structure_after_r2SCAN": {"cell_angstrom": [10.5, 10.5, 29.0], "elements": "O O O O O O Si O Si Si Si O O O O O Si Si Si O O O O O O Si Si Si O O O Si O O O O Si O O O O Si O O O O Si Si O O Si Si O O Si O O O O O Si Si Si Si O O O Si O O O Si O O Hf O O Hf O Hf O O O Hf O Hf O O O O Hf O Hf Hf Hf Hf O O O O O O Hf O O O Hf O Hf O O O O Hf O O Hf Hf O O O Hf O O Hf O Hf O O O Hf Hf O O O Hf Hf O O O O Hf O O O Zr O Zr O O O O Zr Zr O Pr Zr O O Zr O O Pr O O O O", "tags": "10111001101101000101001001100010000101111001000010001111001111100101010121112212222122111221211121121122211112112222121221122112211122122111222111111111111111111111111", "positions_angstrom": [[8.115, 2.806, 9.48], [5.072, 6.774, 6.345], [6.497, 5.216, 9.441], [7.851, 4.339, 11.469], [0.928, 0.736, 14.36], [7.881, 7.636, 6.007], [1.552, 8.604, 6.35], [4.468, 7.007, 9.765], [3.256, 5.873, 9.574], [4.148, 9.952, 6.182], [4.915, -0.101, 12.893], [0.477, 5.995, 14.546], [2.979, 3.093, 6.252], [8.174, 1.344, 15.86], [3.766, 5.393, 8.074], [9.77, 1.144, 8.439], [4.413, 2.364, 6.483], [5.172, 8.965, 15.144], [8.202, 1.289, 8.843], [3.539, 4.705, 10.675], [1.189, 4.68, 7.834], [5.832, 3.13, 6.175], [2.188, 2.842, 12.03], [2.469, 7.542, 7.214], [9.342, 5.638, 5.286], [3.176, 4.092, 12.147], [5.763, 1.044, 10.363], [9.357, 4.074, 5.733], [6.7, 7.83, 8.199], [0.802, 9.751, 7.214], [1.628, 6.286, 9.566], [0.252, 5.694, 8.695], [4.373, 0.968, 5.635], [9.897, 6.681, 7.694], [2.63, 5.498, 5.751], [6.764, 7.475, 10.918], [3.447, 0.871, 8.636], [8.868, 9.347, 11.516], [0.495, 10.024, 9.915], [4.473, 3.593, 13.043], [9.14, 6.481, 12.136], [7.42, 2.819, 6.455], [1.883, 1.278, 8.453], [6.685, 3.164, 14.446], [0.444, 3.66, 5.645], [4.423, 2.023, 8.072], [1.805, 4.212, 6.377], [0.62, 0.262, 8.453], [5.897, 2.669, 10.582], [3.784, 10.035, 7.775], [9.432, 7.019, 6.154], [6.34, 7.835, 6.621], [5.567, 9.01, 13.539], [9.701, 5.161, 9.758], [6.114, 6.888, 9.56], [2.564, 5.366, 12.945], [8.34, 2.939, 5.047], [7.462, 1.465, 7.388], [6.004, 0.185, 11.724], [4.211, 0.652, 10.056], [5.15, 2.72, 14.225], [9.321, 5.083, 11.307], [2.074, 6.072, 14.29], [3.541, 6.37, 6.8], [8.438, 3.956, 7.131], [7.08, 0.415, 9.599], [2.795, 9.296, 5.477], [7.023, 3.819, 10.16], [5.598, 9.187, 6.057], [1.195, 8.527, 16.315], [0.24, 7.899, 5.611], [10.34, 10.049, 11.443], [7.946, 2.947, 21.786], [10.047, 1.083, 12.003], [2.63, 6.477, 19.679], [9.236, 4.649, 20.15], [7.945, 9.948, 21.787], [4.107, 1.193, 22.284], [1.425, 4.633, 19.976], [1.442, 6.442, 23.379], [7.99, 1.195, 23.744], [10.474, 6.444, 21.985], [10.473, 2.944, 21.987], [7.985, 3.033, 19.605], [2.737, 4.693, 23.755], [1.442, 2.942, 23.379], [6.972, -0.266, 18.372], [2.874, 5.619, 15.673], [9.109, 3.38, 17.954], [7.989, 4.695, 23.742], [6.697, 2.942, 23.374], [4.027, 1.147, 20.006], [9.359, 4.693, 22.271], [2.56, 2.815, 19.614], [7.973, 6.333, 19.677], [7.092, 6.508, 16.195], [0.296, 1.193, 23.8], [1.536, 1.148, 19.502], [9.345, 3.14, 14.24], [5.55, 1.192, 23.805], [6.714, 4.649, 19.87], [8.57, 5.073, 15.944], [1.443, 9.942, 23.38], [0.295, 4.694, 23.801], [2.696, 6.446, 21.798], [3.697, 8.143, 20.248], [10.443, 7.994, 17.77], [1.69, 3.351, 14.788], [5.263, 4.892, 18.494], [10.472, 9.942, 21.988], [3.902, 6.384, 18.063], [1.45, 3.352, 17.72], [5.22, 9.943, 21.992], [6.696, 6.442, 23.373], [2.737, 1.196, 23.756], [5.549, 8.192, 23.804], [2.54, 9.885, 19.672], [9.36, 1.193, 22.272], [0.809, 9.198, 12.413], [2.694, 2.947, 21.796], [7.947, 6.446, 21.786], [0.14, 4.701, 18.484], [2.555, 7.604, 14.324], [2.737, 8.195, 23.753], [4.109, 8.192, 22.282], [8.887, 8.144, 20.096], [8.108, 9.897, 16.298], [5.549, 4.692, 23.804], [7.989, 8.194, 23.741], [1.371, 6.355, 17.915], [8.442, 10.03, 19.554], [2.787, 3.713, 16.295], [0.295, 8.191, 23.801], [5.22, 2.942, 21.992], [1.17, 8.418, 19.385], [6.696, 9.941, 23.374], [9.36, 8.192, 22.271], [8.528, 7.926, 16.542], [8.978, 1.328, 20.145], [9.571, 9.878, 17.896], [5.221, 6.442, 21.99], [4.107, 4.692, 22.283], [2.694, 9.949, 21.797], [3.956, 4.84, 20.149], [6.618, 6.656, 18.27], [1.927, 9.615, 13.988], [3.358, 10.325, 12.717], [7.709, 3.264, 16.361], [5.401, 1.137, 13.833], [4.326, 2.563, 15.607], [7.616, 6.677, 14.162], [10.322, 4.305, 12.275], [7.784, 8.048, 12.57], [9.27, 5.225, 14.026], [3.451, 9.454, 17.919], [4.992, 0.877, 17.761], [0.681, 2.462, 13.319], [6.666, 2.614, 18.124], [3.681, 9.536, 15.361], [3.038, 7.75, 16.616], [9.381, 6.292, 18.265], [6.101, 9.933, 16.025], [8.022, 1.267, 13.444], [3.962, 3.214, 18.096], [8.194, 9.575, 14.25], [5.218, 7.475, 15.758], [6.098, 4.726, 16.607]]}, "notes_on_the_results": {"known_limit": "Where our DFT code holds a lanthanide's 4f shell in the core, it uses pslibrary's PAW files with an added f projector. That projector was set by agreement with VASP, so a repeat in VASP isn't wholly independent. "}, "run_times": ["melt and quench of 2 cells with the learned potential PET-MAD, 64 runs (167 atoms): 2,138 to 7,939 s each on 4 vCPUs (AMD EPYC, Intel Xeon).", "r²SCAN relaxation in our DFT code, 128 runs (167 atoms): 136 to 1,283 s each on 16 vCPUs (AMD EPYC, Intel Xeon).", "HSE06 single point in our DFT code, 4 runs (167 atoms): 531 to 1,352 s each on 16 vCPUs (AMD EPYC, Intel Xeon)."]}